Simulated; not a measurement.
{"formula": "BiNbO4", "space_group": "P-1", "property": "shifts of the vibrations at Γ with pressure", "method": {"name": "harmonic modes at Γ, from force constants by perturbation theory in r²SCAN, in cells with 2% less and more volume, with the shape and atoms relaxed", "program": "The DFT code, with our own scripts for the modes and their slopes", "known_error": "In our tests on 14 insulators without moments, half of 62 measured slopes, all under 10 cm⁻¹ per GPa, were met within 0.4, and nine in ten within 1.1."}, "notes": ["A Grüneisen parameter is −d ln ν/d ln V, and a slope is that times the frequency over the bulk modulus, both at zero pressure and 0 K.", "Under 50 cm⁻¹ neither a Grüneisen parameter nor a slope counts as a value, since a small error in the forces can change them much.", "In our tests, two codes' Grüneisen parameters differed by up to 0.15 for lines above 170 cm⁻¹, and mostly by up to 0.4 for those from 90 to 150, and none under 90 was compared. For a line near 90 cm⁻¹ that pressure softens fast, they were −5.9 and −4.4.", "Polar modes are taken at their transverse frequencies.", "The cell's angles change too, so the axes' changes needn't add up to the volume's.", "The vibrations are calculated without spin–orbit coupling, which can shift them with such heavy atoms.", "The remaining notes are on the crystal's structure and ground state.", "A real form can lie above another if it is made at high pressure or temperature. DFT can also misrank two forms, as r²SCAN puts rutile above anatase, and hcp Co above bcc.", "With spin–orbit coupling a gap in r²SCAN is usually too narrow, so it needn't be nearer the real one than the gap without."], "caution": "The crystal's structure or ground state is in some doubt; see the notes after the results.", "structure": {"cell": {"a": 5.543, "b": 7.651, "c": 7.973, "alpha": 77.79, "beta": 89.74, "gamma": 92.86}, "sites": [["Bi", "2i", 0.2169, 0.1667, 0.1264], ["Bi", "2i", 0.2651, 0.1219, 0.6282], ["Nb", "2i", 0.255, 0.6747, 0.1779], ["Nb", "2i", 0.2768, 0.6554, 0.6783], ["O", "2i", 0.0386, 0.8442, 0.6472], ["O", "2i", 0.0626, 0.4534, 0.7177], ["O", "2i", 0.0586, 0.894, 0.1765], ["O", "2i", 0.2011, 0.6704, 0.9515], ["O", "2i", 0.3434, 0.6808, 0.4472], ["O", "2i", 0.4209, 0.448, 0.2286], ["O", "2i", 0.4599, 0.1701, 0.8612], ["O", "2i", 0.4943, 0.104, 0.3219]], "relaxed_in": "r²SCAN", "starting_structure": "a measured one from the Crystallography Open Database"}, "values": {"highest_mode_slope_cm-1_per_GPa": 2.4, "highest_mode_gruneisen_parameter": 0.23, "least_gruneisen_parameter_of_modes_from_50_cm-1": -1.1, "modes": [{"frequency_cm-1": 48, "symmetry": "Ag", "allowed_in": "Raman", "gruneisen_parameter": null, "slope_cm-1_per_GPa": null, "kinetic_energy_and_motion": "Bi 89%"}, {"frequency_cm-1": 53, "symmetry": "Ag", "allowed_in": "Raman", "gruneisen_parameter": 0.4, "slope_cm-1_per_GPa": 0.2, "kinetic_energy_and_motion": "Bi 72%, Nb 20%"}, {"frequency_cm-1": 66, "symmetry": "Ag", "allowed_in": "Raman", "gruneisen_parameter": 0.8, "slope_cm-1_per_GPa": 0.7, "kinetic_energy_and_motion": "Bi 94%"}, {"frequency_cm-1": 72, "symmetry": "Ag", "allowed_in": "Raman", "gruneisen_parameter": 2.7, "slope_cm-1_per_GPa": 2.3, "kinetic_energy_and_motion": "Bi 88%"}, {"frequency_cm-1": 74, "symmetry": "Au", "allowed_in": "infrared", "gruneisen_parameter": 1.6, "slope_cm-1_per_GPa": 1.4, "kinetic_energy_and_motion": "Bi 88%"}, {"frequency_cm-1": 80, "symmetry": "Au", "allowed_in": "infrared", "gruneisen_parameter": 2.6, "slope_cm-1_per_GPa": 2.4, "kinetic_energy_and_motion": "Bi 63%, O 23%"}, {"frequency_cm-1": 94, "symmetry": "Au", "allowed_in": "infrared", "gruneisen_parameter": 0.1, "slope_cm-1_per_GPa": 0.1, "kinetic_energy_and_motion": "Bi 45%, Nb 29%, O 25%"}, {"frequency_cm-1": 94, "symmetry": "Ag", "allowed_in": "Raman", "gruneisen_parameter": 0.3, "slope_cm-1_per_GPa": 0.4, "kinetic_energy_and_motion": "Bi 71%, O 16%"}, {"frequency_cm-1": 105, "symmetry": "Ag", "allowed_in": "Raman", "gruneisen_parameter": -0.1, "slope_cm-1_per_GPa": -0.1, "kinetic_energy_and_motion": "Bi 83%"}, {"frequency_cm-1": 109, "symmetry": "Au", "allowed_in": "infrared", "gruneisen_parameter": 1.3, "slope_cm-1_per_GPa": 1.6, "kinetic_energy_and_motion": "Bi 52%, O 25%, Nb 23%"}, {"frequency_cm-1": 115, "symmetry": "Au", "allowed_in": "infrared", "gruneisen_parameter": -0.1, "slope_cm-1_per_GPa": -0.2, "kinetic_energy_and_motion": "Bi 78%, O 20%"}, {"frequency_cm-1": 120, "symmetry": "Ag", "allowed_in": "Raman", "gruneisen_parameter": 0.3, "slope_cm-1_per_GPa": 0.5, "kinetic_energy_and_motion": "O 45%, Nb 41%"}, {"frequency_cm-1": 136, "symmetry": "Ag", "allowed_in": "Raman", "gruneisen_parameter": 0.8, "slope_cm-1_per_GPa": 1.3, "kinetic_energy_and_motion": "O 74%, Nb 22%"}, {"frequency_cm-1": 143, "symmetry": "Au", "allowed_in": "infrared", "gruneisen_parameter": 0.3, "slope_cm-1_per_GPa": 0.5, "kinetic_energy_and_motion": "Bi 49%, O 36%, Nb 15%"}, {"frequency_cm-1": 143, "symmetry": "Ag", "allowed_in": "Raman", "gruneisen_parameter": -1.1, "slope_cm-1_per_GPa": -1.9, "kinetic_energy_and_motion": "O 50%, Nb 43%"}, {"frequency_cm-1": 156, "symmetry": "Ag", "allowed_in": "Raman", "gruneisen_parameter": -0.2, "slope_cm-1_per_GPa": -0.5, "kinetic_energy_and_motion": "O 58%, Nb 33%"}, {"frequency_cm-1": 157, "symmetry": "Au", "allowed_in": "infrared", "gruneisen_parameter": -0.1, "slope_cm-1_per_GPa": -0.1, "kinetic_energy_and_motion": "O 71%, Nb 16%"}, {"frequency_cm-1": 162, "symmetry": "Ag", "allowed_in": "Raman", "gruneisen_parameter": 0.5, "slope_cm-1_per_GPa": 1.0, "kinetic_energy_and_motion": "O 54%, Nb 36%"}, {"frequency_cm-1": 175, "symmetry": "Ag", "allowed_in": "Raman", "gruneisen_parameter": 0.34, "slope_cm-1_per_GPa": 0.7, "kinetic_energy_and_motion": "O 41%, Nb 37%, Bi 22%"}, {"frequency_cm-1": 181, "symmetry": "Au", "allowed_in": "infrared", "gruneisen_parameter": 0.84, "slope_cm-1_per_GPa": 1.8, "kinetic_energy_and_motion": "O 81%"}, {"frequency_cm-1": 186, "symmetry": "Ag", "allowed_in": "Raman", "gruneisen_parameter": 0.84, "slope_cm-1_per_GPa": 1.8, "kinetic_energy_and_motion": "O 66%, Nb 28%"}, {"frequency_cm-1": 210, "symmetry": "Au", "allowed_in": "infrared", "gruneisen_parameter": -0.29, "slope_cm-1_per_GPa": -0.7, "kinetic_energy_and_motion": "O 72%, Nb 18%"}, {"frequency_cm-1": 213, "symmetry": "Au", "allowed_in": "infrared", "gruneisen_parameter": 0.71, "slope_cm-1_per_GPa": 1.8, "kinetic_energy_and_motion": "O 80%, Nb 17%"}, {"frequency_cm-1": 214, "symmetry": "Ag", "allowed_in": "Raman", "gruneisen_parameter": 1.94, "slope_cm-1_per_GPa": 4.8, "kinetic_energy_and_motion": "Nb 52%, O 47%"}, {"frequency_cm-1": 221, "symmetry": "Au", "allowed_in": "infrared", "gruneisen_parameter": -0.23, "slope_cm-1_per_GPa": -0.6, "kinetic_energy_and_motion": "O 68%, Nb 31%"}, {"frequency_cm-1": 233, "symmetry": "Ag", "allowed_in": "Raman", "gruneisen_parameter": 2.06, "slope_cm-1_per_GPa": 5.6, "kinetic_energy_and_motion": "O 71%, Nb 24%"}, {"frequency_cm-1": 236, "symmetry": "Au", "allowed_in": "infrared", "gruneisen_parameter": -0.14, "slope_cm-1_per_GPa": -0.4, "kinetic_energy_and_motion": "O 70%, Nb 28%"}, {"frequency_cm-1": 242, "symmetry": "Au", "allowed_in": "infrared", "gruneisen_parameter": 0.62, "slope_cm-1_per_GPa": 1.8, "kinetic_energy_and_motion": "O 71%, Nb 26%"}, {"frequency_cm-1": 266, "symmetry": "Au", "allowed_in": "infrared", "gruneisen_parameter": 0.77, "slope_cm-1_per_GPa": 2.4, "kinetic_energy_and_motion": "O 61%, Nb 37%"}, {"frequency_cm-1": 266, "symmetry": "Ag", "allowed_in": "Raman", "gruneisen_parameter": 1.68, "slope_cm-1_per_GPa": 5.2, "kinetic_energy_and_motion": "O 72%, Nb 23%"}, {"frequency_cm-1": 270, "symmetry": "Au", "allowed_in": "infrared", "gruneisen_parameter": 1.79, "slope_cm-1_per_GPa": 5.6, "kinetic_energy_and_motion": "O 59%, Nb 39%"}, {"frequency_cm-1": 277, "symmetry": "Ag", "allowed_in": "Raman", "gruneisen_parameter": 0.13, "slope_cm-1_per_GPa": 0.4, "kinetic_energy_and_motion": "O 87%"}, {"frequency_cm-1": 279, "symmetry": "Au", "allowed_in": "infrared", "gruneisen_parameter": -0.59, "slope_cm-1_per_GPa": -1.9, "kinetic_energy_and_motion": "O 73%, Nb 26%"}, {"frequency_cm-1": 289, "symmetry": "Ag", "allowed_in": "Raman", "gruneisen_parameter": 0.62, "slope_cm-1_per_GPa": 2.1, "kinetic_energy_and_motion": "O 88%"}, {"frequency_cm-1": 291, "symmetry": "Au", "allowed_in": "infrared", "gruneisen_parameter": -0.84, "slope_cm-1_per_GPa": -2.9, "kinetic_energy_and_motion": "O 72%, Nb 27%"}, {"frequency_cm-1": 300, "symmetry": "Au", "allowed_in": "infrared", "gruneisen_parameter": -0.39, "slope_cm-1_per_GPa": -1.4, "kinetic_energy_and_motion": "O 80%, Nb 18%"}, {"frequency_cm-1": 305, "symmetry": "Ag", "allowed_in": "Raman", "gruneisen_parameter": 1.04, "slope_cm-1_per_GPa": 3.7, "kinetic_energy_and_motion": "O 85%"}, {"frequency_cm-1": 322, "symmetry": "Au", "allowed_in": "infrared", "gruneisen_parameter": 0.35, "slope_cm-1_per_GPa": 1.3, "kinetic_energy_and_motion": "O 72%, Nb 26%"}, {"frequency_cm-1": 322, "symmetry": "Ag", "allowed_in": "Raman", "gruneisen_parameter": 0.18, "slope_cm-1_per_GPa": 0.7, "kinetic_energy_and_motion": "O 75%, Nb 24%"}, {"frequency_cm-1": 330, "symmetry": "Ag", "allowed_in": "Raman", "gruneisen_parameter": 0.44, "slope_cm-1_per_GPa": 1.7, "kinetic_energy_and_motion": "O 89%"}, {"frequency_cm-1": 342, "symmetry": "Au", "allowed_in": "infrared", "gruneisen_parameter": 0.03, "slope_cm-1_per_GPa": 0.1, "kinetic_energy_and_motion": "O 85%"}, {"frequency_cm-1": 350, "symmetry": "Au", "allowed_in": "infrared", "gruneisen_parameter": 0.39, "slope_cm-1_per_GPa": 1.6, "kinetic_energy_and_motion": "O 64%, Nb 36%"}, {"frequency_cm-1": 354, "symmetry": "Ag", "allowed_in": "Raman", "gruneisen_parameter": 0.36, "slope_cm-1_per_GPa": 1.5, "kinetic_energy_and_motion": "O 93%"}, {"frequency_cm-1": 357, "symmetry": "Ag", "allowed_in": "Raman", "gruneisen_parameter": -0.38, "slope_cm-1_per_GPa": -1.6, "kinetic_energy_and_motion": "O 67%, Nb 31%"}, {"frequency_cm-1": 357, "symmetry": "Au", "allowed_in": "infrared", "gruneisen_parameter": -0.07, "slope_cm-1_per_GPa": -0.3, "kinetic_energy_and_motion": "O 94%"}, {"frequency_cm-1": 377, "symmetry": "Ag", "allowed_in": "Raman", "gruneisen_parameter": 0.56, "slope_cm-1_per_GPa": 2.5, "kinetic_energy_and_motion": "O 87%"}, {"frequency_cm-1": 388, "symmetry": "Ag", "allowed_in": "Raman", "gruneisen_parameter": 0.46, "slope_cm-1_per_GPa": 2.1, "kinetic_energy_and_motion": "O 80%, Nb 19%"}, {"frequency_cm-1": 415, "symmetry": "Au", "allowed_in": "infrared", "gruneisen_parameter": 0.24, "slope_cm-1_per_GPa": 1.2, "kinetic_energy_and_motion": "O 92%"}, {"frequency_cm-1": 416, "symmetry": "Au", "allowed_in": "infrared", "gruneisen_parameter": 0.53, "slope_cm-1_per_GPa": 2.6, "kinetic_energy_and_motion": "O 96%"}, {"frequency_cm-1": 418, "symmetry": "Ag", "allowed_in": "Raman", "gruneisen_parameter": 0.6, "slope_cm-1_per_GPa": 2.9, "kinetic_energy_and_motion": "O 88%"}, {"frequency_cm-1": 435, "symmetry": "Ag", "allowed_in": "Raman", "gruneisen_parameter": -0.12, "slope_cm-1_per_GPa": -0.6, "kinetic_energy_and_motion": "O 93%"}, {"frequency_cm-1": 448, "symmetry": "Ag", "allowed_in": "Raman", "gruneisen_parameter": 0.38, "slope_cm-1_per_GPa": 2.0, "kinetic_energy_and_motion": "O 99%"}, {"frequency_cm-1": 451, "symmetry": "Au", "allowed_in": "infrared", "gruneisen_parameter": 0.68, "slope_cm-1_per_GPa": 3.6, "kinetic_energy_and_motion": "O 99%; stretches Nb–O"}, {"frequency_cm-1": 470, "symmetry": "Au", "allowed_in": "infrared", "gruneisen_parameter": 0.54, "slope_cm-1_per_GPa": 3.0, "kinetic_energy_and_motion": "O 92%; stretches Nb–O"}, {"frequency_cm-1": 481, "symmetry": "Ag", "allowed_in": "Raman", "gruneisen_parameter": 1.16, "slope_cm-1_per_GPa": 6.5, "kinetic_energy_and_motion": "O 94%; stretches Nb–O"}, {"frequency_cm-1": 503, "symmetry": "Au", "allowed_in": "infrared", "gruneisen_parameter": 0.57, "slope_cm-1_per_GPa": 3.3, "kinetic_energy_and_motion": "O 95%"}, {"frequency_cm-1": 524, "symmetry": "Ag", "allowed_in": "Raman", "gruneisen_parameter": 0.84, "slope_cm-1_per_GPa": 5.2, "kinetic_energy_and_motion": "O 94%; stretches Nb–O"}, {"frequency_cm-1": 576, "symmetry": "Ag", "allowed_in": "Raman", "gruneisen_parameter": 0.11, "slope_cm-1_per_GPa": 0.8, "kinetic_energy_and_motion": "O 97%"}, {"frequency_cm-1": 590, "symmetry": "Ag", "allowed_in": "Raman", "gruneisen_parameter": 0.63, "slope_cm-1_per_GPa": 4.3, "kinetic_energy_and_motion": "O 93%; stretches Nb–O"}, {"frequency_cm-1": 597, "symmetry": "Au", "allowed_in": "infrared", "gruneisen_parameter": 0.61, "slope_cm-1_per_GPa": 4.2, "kinetic_energy_and_motion": "O 93%; stretches Nb–O"}, {"frequency_cm-1": 606, "symmetry": "Au", "allowed_in": "infrared", "gruneisen_parameter": -0.19, "slope_cm-1_per_GPa": -1.3, "kinetic_energy_and_motion": "O 93%; stretches Nb–O"}, {"frequency_cm-1": 608, "symmetry": "Au", "allowed_in": "infrared", "gruneisen_parameter": 0.11, "slope_cm-1_per_GPa": 0.8, "kinetic_energy_and_motion": "O 91%; stretches Nb–O"}, {"frequency_cm-1": 612, "symmetry": "Ag", "allowed_in": "Raman", "gruneisen_parameter": -0.14, "slope_cm-1_per_GPa": -1.0, "kinetic_energy_and_motion": "O 92%; stretches Nb–O"}, {"frequency_cm-1": 639, "symmetry": "Au", "allowed_in": "infrared", "gruneisen_parameter": -0.28, "slope_cm-1_per_GPa": -2.1, "kinetic_energy_and_motion": "O 95%; stretches Nb–O"}, {"frequency_cm-1": 686, "symmetry": "Ag", "allowed_in": "Raman", "gruneisen_parameter": -0.28, "slope_cm-1_per_GPa": -2.2, "kinetic_energy_and_motion": "O 94%; stretches Nb–O"}, {"frequency_cm-1": 704, "symmetry": "Ag", "allowed_in": "Raman", "gruneisen_parameter": -0.2, "slope_cm-1_per_GPa": -1.7, "kinetic_energy_and_motion": "O 84%, Nb 16%; stretches Nb–O"}, {"frequency_cm-1": 830, "symmetry": "Au", "allowed_in": "infrared", "gruneisen_parameter": 0.15, "slope_cm-1_per_GPa": 1.5, "kinetic_energy_and_motion": "O 98%; stretches Nb–O"}, {"frequency_cm-1": 867, "symmetry": "Au", "allowed_in": "infrared", "gruneisen_parameter": 0.14, "slope_cm-1_per_GPa": 1.4, "kinetic_energy_and_motion": "O 93%; stretches Nb–O"}, {"frequency_cm-1": 885, "symmetry": "Ag", "allowed_in": "Raman", "gruneisen_parameter": 0.23, "slope_cm-1_per_GPa": 2.4, "kinetic_energy_and_motion": "O 97%; stretches Nb–O"}], "bulk_modulus_GPa": 86, "percent_change_of_axes_for_1_percent_of_volume": {"a": 0.19, "b": 0.3, "c": 0.51}}, "ground_state": {"method": "r²SCAN", "program": "dft", "energy_above_hull_meV_per_atom": 8, "magnetic_order": "none"}, "notes_on_the_results": {"notes": ["A separate calculation of its harmonic spectrum, by frozen waves, found no imaginary mode at its own wavevectors.", "The remaining notes are on the crystal's structure and ground state.", "The crystal lies 8 meV per atom above another structure of this formula, a measured one (COD 1532718) in space group Pnna.", "Without spin–orbit coupling, a wide gap in r²SCAN of an oxide of Bi is typically within about 10% of the measured edge of absorption."]}, "run_times": {"this_property": ["r²SCAN relaxation in a fixed cell, 11 runs (24 atoms, 120 k-points): from 28 s (3 steps) to 2.2 min (8 steps) on 16 vCPUs, summing to 9.7 min.", "r²SCAN DFPT Γ-point phonons with their ground state, 3 runs (24 atoms, 30 k-points): 44 to 56 s each on 16 vCPUs (AMD EPYC), summing to 2.5 min.", "Together these used 3.2 vCPU-hours."]}}